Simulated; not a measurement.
{"series": "A film of a wurtzite-type crystal (0001), 8 cation planes thick, at the polar bulk's lattice, between Ir(111) electrodes", "what_changes": "the film", "about": "These values are gathered from the members' own records, and the series may have further members that aren't given here. A pair of members is compared in the methods that have both. The methods disagree on it if two put it in opposite orders, each by more than any stated margin, and it's otherwise too close to tell if one is within that margin. Signs are counted likewise. A percentage is null where the mean size is within the margin. Agreement between methods doesn't show that they're right.", "quantities": [{"quantity": "the electron barrier with the polarisation pointing away from the electrode, where HSE06 was also run in the whole stack, in eV", "methods_and_checks": ["Each is a shorted, periodic stack at 0 K, relaxed in r²SCAN+rVV10 in VASP from one domain, with interfaces that the learned potential PET-MAD proposed. The other methods are single points on that structure. The electrodes are strained onto the film, by amounts and in cells that can differ between members. An alloy is one ordered arrangement. A stack with an electrode of pure Fe, Co or Ni has collinear spin, and any other has no spin, even if it's magnetic. A barrier is the distance from the Fermi level to the film's band edge, extrapolated to its outermost cations along the straight line of the electrostatic potential at its middle's atoms, whose slope is the field. In a polar (001) fluorite that line is fitted with a tail from each face, which falls to 31% a plane, so its field is the one that the middle would have without the faces' distortions. The values with HSE06's edges are r²SCAN+rVV10's, moved by HSE06's shift of the edge in the film's bulk, so for one bulk their changes are r²SCAN+rVV10's own. These ideal interfaces miss our marks against measured ones, which are rough, oxidised and full of defects. Our 52 barriers with HSE06's edges are a mean of 0.6 eV (28%) off, counting three that we couldn't calculate as wholly wrong, and their changes between electrodes 0.47 eV (94%), with 71% of signs right. In GaN the Fermi level always came out too near the valence band, by up to 1.2 eV. In our own tests, HSE06 in the whole stack differed from its edges alone by a mean of 0.15 eV, and by up to 0.7 (25%). An electrode twice as thick moved two stacks' barriers by up to 0.07 eV (3%), and Quantum ESPRESSO matched VASP's PBEsol barriers to a mean of 0.01 eV (under 1%). Faces of nearly the same energy can have very different barriers, and the search can miss a lower one. Between HfO₂, Hf₀.₅Zr₀.₅O₂ and ZrO₂ on one electrode, beyond the usual shift between those films, 30% of the barriers differed by over 0.25 eV (14% of their mean), and the worst by 2.5 eV, which can reverse the change on switching. So such a difference may come from the face that was found, and not from the film or electrode."], "members": [{"member": "AlN", "note": "Its cell has 25 Å², with an electrode strained by up to 1%.", "HSE06's edges on r²SCAN+rVV10's line-up": 3.33, "HSE06 in the whole stack": 3.65}, {"member": "Al₀.₆₇Sc₀.₃₃N", "note": "Its cell has 28 Å², with an electrode strained by up to 4%.", "HSE06's edges on r²SCAN+rVV10's line-up": 1.91, "HSE06 in the whole stack": 2.17}, {"member": "GaN", "note": "Its cell has 26 Å², with an electrode strained by up to 1%. The film is reconstructed at the face that the polarisation points towards, which can move a barrier by several tenths of an eV.", "HSE06's edges on r²SCAN+rVV10's line-up": 1.46, "HSE06 in the whole stack": 1.75}], "agreement": {"margin": 0.05, "HSE06 in the whole stack against HSE06's edges on r²SCAN+rVV10's line-up": {"on_each_member's_sign": {"agree": 3, "disagree": 0}, "on_each_pair's_order": {"agree": 3, "disagree": 0}, "mean_difference": 0.29, "mean_absolute_difference_as_percent_of_the_mean_size": 13.0, "mean_absolute_difference_in_changes_between_members_as_percent_of_their_mean_size": 3.2}}}, {"quantity": "the electron barrier with the polarisation pointing towards the electrode, where HSE06 was also run in the whole stack, in eV", "methods_and_checks": ["Each is a shorted, periodic stack at 0 K, relaxed in r²SCAN+rVV10 in VASP from one domain, with interfaces that the learned potential PET-MAD proposed. The other methods are single points on that structure. The electrodes are strained onto the film, by amounts and in cells that can differ between members. An alloy is one ordered arrangement. A stack with an electrode of pure Fe, Co or Ni has collinear spin, and any other has no spin, even if it's magnetic. A barrier is the distance from the Fermi level to the film's band edge, extrapolated to its outermost cations along the straight line of the electrostatic potential at its middle's atoms, whose slope is the field. In a polar (001) fluorite that line is fitted with a tail from each face, which falls to 31% a plane, so its field is the one that the middle would have without the faces' distortions. The values with HSE06's edges are r²SCAN+rVV10's, moved by HSE06's shift of the edge in the film's bulk, so for one bulk their changes are r²SCAN+rVV10's own. These ideal interfaces miss our marks against measured ones, which are rough, oxidised and full of defects. Our 52 barriers with HSE06's edges are a mean of 0.6 eV (28%) off, counting three that we couldn't calculate as wholly wrong, and their changes between electrodes 0.47 eV (94%), with 71% of signs right. In GaN the Fermi level always came out too near the valence band, by up to 1.2 eV. In our own tests, HSE06 in the whole stack differed from its edges alone by a mean of 0.15 eV, and by up to 0.7 (25%). An electrode twice as thick moved two stacks' barriers by up to 0.07 eV (3%), and Quantum ESPRESSO matched VASP's PBEsol barriers to a mean of 0.01 eV (under 1%). Faces of nearly the same energy can have very different barriers, and the search can miss a lower one. Between HfO₂, Hf₀.₅Zr₀.₅O₂ and ZrO₂ on one electrode, beyond the usual shift between those films, 30% of the barriers differed by over 0.25 eV (14% of their mean), and the worst by 2.5 eV, which can reverse the change on switching. So such a difference may come from the face that was found, and not from the film or electrode."], "members": [{"member": "AlN", "note": "Its cell has 25 Å², with an electrode strained by up to 1%.", "HSE06's edges on r²SCAN+rVV10's line-up": 3.53, "HSE06 in the whole stack": 3.85}, {"member": "Al₀.₆₇Sc₀.₃₃N", "note": "Its cell has 28 Å², with an electrode strained by up to 4%.", "HSE06's edges on r²SCAN+rVV10's line-up": 2.35, "HSE06 in the whole stack": 2.55}, {"member": "GaN", "note": "Its cell has 26 Å², with an electrode strained by up to 1%. The film is reconstructed at the face that the polarisation points towards, which can move a barrier by several tenths of an eV.", "HSE06's edges on r²SCAN+rVV10's line-up": 2.02, "HSE06 in the whole stack": 2.26}], "agreement": {"margin": 0.05, "HSE06 in the whole stack against HSE06's edges on r²SCAN+rVV10's line-up": {"on_each_member's_sign": {"agree": 3, "disagree": 0}, "on_each_pair's_order": {"agree": 3, "disagree": 0}, "mean_difference": 0.253, "mean_absolute_difference_as_percent_of_the_mean_size": 9.6, "mean_absolute_difference_in_changes_between_members_as_percent_of_their_mean_size": 7.9}}}, {"quantity": "the electron barrier at the top electrode, with the polarisation pointing towards it, with HSE06's band edges, in eV", "methods_and_checks": ["Each is a shorted, periodic stack at 0 K, relaxed in r²SCAN+rVV10 in VASP from one domain, with interfaces that the learned potential PET-MAD proposed. The other methods are single points on that structure. The electrodes are strained onto the film, by amounts and in cells that can differ between members. An alloy is one ordered arrangement. A stack with an electrode of pure Fe, Co or Ni has collinear spin, and any other has no spin, even if it's magnetic. A barrier is the distance from the Fermi level to the film's band edge, extrapolated to its outermost cations along the straight line of the electrostatic potential at its middle's atoms, whose slope is the field. In a polar (001) fluorite that line is fitted with a tail from each face, which falls to 31% a plane, so its field is the one that the middle would have without the faces' distortions. The values with HSE06's edges are r²SCAN+rVV10's, moved by HSE06's shift of the edge in the film's bulk, so for one bulk their changes are r²SCAN+rVV10's own. These ideal interfaces miss our marks against measured ones, which are rough, oxidised and full of defects. Our 52 barriers with HSE06's edges are a mean of 0.6 eV (28%) off, counting three that we couldn't calculate as wholly wrong, and their changes between electrodes 0.47 eV (94%), with 71% of signs right. In GaN the Fermi level always came out too near the valence band, by up to 1.2 eV. In our own tests, HSE06 in the whole stack differed from its edges alone by a mean of 0.15 eV, and by up to 0.7 (25%). An electrode twice as thick moved two stacks' barriers by up to 0.07 eV (3%), and Quantum ESPRESSO matched VASP's PBEsol barriers to a mean of 0.01 eV (under 1%). Faces of nearly the same energy can have very different barriers, and the search can miss a lower one. Between HfO₂, Hf₀.₅Zr₀.₅O₂ and ZrO₂ on one electrode, beyond the usual shift between those films, 30% of the barriers differed by over 0.25 eV (14% of their mean), and the worst by 2.5 eV, which can reverse the change on switching. So such a difference may come from the face that was found, and not from the film or electrode."], "members": [{"member": "AlN", "note": "Its cell has 25 Å², with an electrode strained by up to 1%.", "HSE06's edges on r²SCAN+rVV10's line-up": 3.53}, {"member": "Al₀.₆₇Sc₀.₃₃N", "note": "Its cell has 28 Å², with an electrode strained by up to 4%.", "HSE06's edges on r²SCAN+rVV10's line-up": 2.35}, {"member": "Al₀.₈₆B₀.₁₄N", "note": "Its cell has 56 Å², with an electrode strained by up to 2%.", "HSE06's edges on r²SCAN+rVV10's line-up": 2.98}, {"member": "Al₀.₈₆Sc₀.₁₄N", "note": "Its cell has 61 Å², with an electrode strained by up to 3%.", "HSE06's edges on r²SCAN+rVV10's line-up": 2.86}, {"member": "GaN", "note": "Its cell has 26 Å², with an electrode strained by up to 1%. The film is reconstructed at the face that the polarisation points towards, which can move a barrier by several tenths of an eV.", "HSE06's edges on r²SCAN+rVV10's line-up": 2.02}, {"member": "Ga₀.₆₇Sc₀.₃₃N", "note": "Its cell has 85 Å², with an electrode strained by up to 1%.", "HSE06's edges on r²SCAN+rVV10's line-up": 2.61}, {"member": "ZnO", "note": "Its cell has 27 Å², with an electrode strained by up to 3%. It has doubts on carriers that may spill into the film in r²SCAN+rVV10.", "HSE06's edges on r²SCAN+rVV10's line-up": 0.91}, {"member": "Zn₀.₆₇Mg₀.₃₃O", "note": "Its cell has 27 Å², with an electrode strained by up to 3%. It has doubts on carriers that may spill into the film in r²SCAN+rVV10.", "HSE06's edges on r²SCAN+rVV10's line-up": 1.38}]}, {"quantity": "the electron barrier at the top electrode, with the polarisation pointing towards it, in eV", "methods_and_checks": ["Each is a shorted, periodic stack at 0 K, relaxed in r²SCAN+rVV10 in VASP from one domain, with interfaces that the learned potential PET-MAD proposed. The other methods are single points on that structure. The electrodes are strained onto the film, by amounts and in cells that can differ between members. An alloy is one ordered arrangement. A stack with an electrode of pure Fe, Co or Ni has collinear spin, and any other has no spin, even if it's magnetic. A barrier is the distance from the Fermi level to the film's band edge, extrapolated to its outermost cations along the straight line of the electrostatic potential at its middle's atoms, whose slope is the field. In a polar (001) fluorite that line is fitted with a tail from each face, which falls to 31% a plane, so its field is the one that the middle would have without the faces' distortions. These ideal interfaces miss our marks against measured ones, which are rough, oxidised and full of defects. Our 52 barriers with HSE06's edges are a mean of 0.6 eV (28%) off, counting three that we couldn't calculate as wholly wrong, and their changes between electrodes 0.47 eV (94%), with 71% of signs right. In GaN the Fermi level always came out too near the valence band, by up to 1.2 eV. In our own tests, HSE06 in the whole stack differed from its edges alone by a mean of 0.15 eV, and by up to 0.7 (25%). An electrode twice as thick moved two stacks' barriers by up to 0.07 eV (3%), and Quantum ESPRESSO matched VASP's PBEsol barriers to a mean of 0.01 eV (under 1%). Faces of nearly the same energy can have very different barriers, and the search can miss a lower one. Between HfO₂, Hf₀.₅Zr₀.₅O₂ and ZrO₂ on one electrode, beyond the usual shift between those films, 30% of the barriers differed by over 0.25 eV (14% of their mean), and the worst by 2.5 eV, which can reverse the change on switching. So such a difference may come from the face that was found, and not from the film or electrode."], "members": [{"member": "AlN", "note": "Its cell has 25 Å², with an electrode strained by up to 1%.", "r²SCAN+rVV10": 3.44, "PBEsol": 2.9, "LDA": 2.98, "RPBE": 2.99, "TASK": 4.33}, {"member": "Al₀.₆₇Sc₀.₃₃N", "note": "Its cell has 28 Å², with an electrode strained by up to 4%.", "r²SCAN+rVV10": 2.01, "PBEsol": 1.69, "LDA": 1.63, "RPBE": 1.79, "TASK": 2.47}, {"member": "Al₀.₈₆B₀.₁₄N", "note": "Its cell has 56 Å², with an electrode strained by up to 2%.", "r²SCAN+rVV10": 2.87, "PBEsol": 2.44, "LDA": 2.5, "RPBE": 2.49, "TASK": 3.66}, {"member": "Al₀.₈₆Sc₀.₁₄N", "note": "Its cell has 61 Å², with an electrode strained by up to 3%.", "r²SCAN+rVV10": 2.53, "PBEsol": 2.19, "LDA": 2.12, "RPBE": 2.28, "TASK": 2.98}, {"member": "GaN", "note": "Its cell has 26 Å², with an electrode strained by up to 1%. The film is reconstructed at the face that the polarisation points towards, which can move a barrier by several tenths of an eV.", "r²SCAN+rVV10": 1.64, "PBEsol": 1.33, "LDA": 1.38, "RPBE": 1.41}, {"member": "Ga₀.₆₇Sc₀.₃₃N", "note": "Its cell has 85 Å², with an electrode strained by up to 1%.", "r²SCAN+rVV10": 2.28, "PBEsol": 1.96, "LDA": 2.0, "RPBE": 2.06}, {"member": "ZnO", "note": "Its cell has 27 Å², with an electrode strained by up to 3%. It has doubts on carriers that may spill into the film in r²SCAN+rVV10.", "r²SCAN+rVV10": 0.47, "PBEsol": 0.14, "LDA": 0.15, "RPBE": 0.3}, {"member": "Zn₀.₆₇Mg₀.₃₃O", "note": "Its cell has 27 Å², with an electrode strained by up to 3%. It has doubts on carriers that may spill into the film in r²SCAN+rVV10.", "r²SCAN+rVV10": 0.99, "PBEsol": 0.63, "LDA": 0.63, "RPBE": 0.81}], "agreement": {"margin": 0.05, "all methods": {"on_each_member's_sign": {"agree": 8, "disagree": 0}, "on_each_pair's_order": {"agree": 28, "disagree": 0}}, "PBEsol against r²SCAN+rVV10": {"on_each_member's_sign": {"agree": 8, "disagree": 0}, "on_each_pair's_order": {"agree": 28, "disagree": 0}, "mean_difference": -0.369, "mean_absolute_difference_as_percent_of_the_mean_size": 18.2, "mean_absolute_difference_in_changes_between_members_as_percent_of_their_mean_size": 6.9}, "LDA against r²SCAN+rVV10": {"on_each_member's_sign": {"agree": 8, "disagree": 0}, "on_each_pair's_order": {"agree": 28, "disagree": 0}, "mean_difference": -0.355, "mean_absolute_difference_as_percent_of_the_mean_size": 17.5, "mean_absolute_difference_in_changes_between_members_as_percent_of_their_mean_size": 6.8}, "RPBE against r²SCAN+rVV10": {"on_each_member's_sign": {"agree": 8, "disagree": 0}, "on_each_pair's_order": {"agree": 28, "disagree": 0}, "mean_difference": -0.262, "mean_absolute_difference_as_percent_of_the_mean_size": 12.9, "mean_absolute_difference_in_changes_between_members_as_percent_of_their_mean_size": 9.2}, "TASK against r²SCAN+rVV10": {"on_each_member's_sign": {"agree": 4, "disagree": 0}, "on_each_pair's_order": {"agree": 6, "disagree": 0}, "mean_difference": 0.648, "mean_absolute_difference_as_percent_of_the_mean_size": 23.9, "mean_absolute_difference_in_changes_between_members_as_percent_of_their_mean_size": 35.6}}}, {"quantity": "the electron barrier at the top electrode, with the polarisation pointing away from it, with HSE06's band edges, in eV", "methods_and_checks": ["Each is a shorted, periodic stack at 0 K, relaxed in r²SCAN+rVV10 in VASP from one domain, with interfaces that the learned potential PET-MAD proposed. The other methods are single points on that structure. The electrodes are strained onto the film, by amounts and in cells that can differ between members. An alloy is one ordered arrangement. A stack with an electrode of pure Fe, Co or Ni has collinear spin, and any other has no spin, even if it's magnetic. A barrier is the distance from the Fermi level to the film's band edge, extrapolated to its outermost cations along the straight line of the electrostatic potential at its middle's atoms, whose slope is the field. In a polar (001) fluorite that line is fitted with a tail from each face, which falls to 31% a plane, so its field is the one that the middle would have without the faces' distortions. The values with HSE06's edges are r²SCAN+rVV10's, moved by HSE06's shift of the edge in the film's bulk, so for one bulk their changes are r²SCAN+rVV10's own. These ideal interfaces miss our marks against measured ones, which are rough, oxidised and full of defects. Our 52 barriers with HSE06's edges are a mean of 0.6 eV (28%) off, counting three that we couldn't calculate as wholly wrong, and their changes between electrodes 0.47 eV (94%), with 71% of signs right. In GaN the Fermi level always came out too near the valence band, by up to 1.2 eV. In our own tests, HSE06 in the whole stack differed from its edges alone by a mean of 0.15 eV, and by up to 0.7 (25%). An electrode twice as thick moved two stacks' barriers by up to 0.07 eV (3%), and Quantum ESPRESSO matched VASP's PBEsol barriers to a mean of 0.01 eV (under 1%). Faces of nearly the same energy can have very different barriers, and the search can miss a lower one. Between HfO₂, Hf₀.₅Zr₀.₅O₂ and ZrO₂ on one electrode, beyond the usual shift between those films, 30% of the barriers differed by over 0.25 eV (14% of their mean), and the worst by 2.5 eV, which can reverse the change on switching. So such a difference may come from the face that was found, and not from the film or electrode."], "members": [{"member": "AlN", "note": "Its cell has 25 Å², with an electrode strained by up to 1%.", "HSE06's edges on r²SCAN+rVV10's line-up": 3.33}, {"member": "Al₀.₆₇Sc₀.₃₃N", "note": "Its cell has 28 Å², with an electrode strained by up to 4%.", "HSE06's edges on r²SCAN+rVV10's line-up": 1.91}, {"member": "Al₀.₈₆B₀.₁₄N", "note": "Its cell has 56 Å², with an electrode strained by up to 2%.", "HSE06's edges on r²SCAN+rVV10's line-up": 3.69}, {"member": "Al₀.₈₆Sc₀.₁₄N", "note": "Its cell has 61 Å², with an electrode strained by up to 3%.", "HSE06's edges on r²SCAN+rVV10's line-up": 2.56}, {"member": "GaN", "note": "Its cell has 26 Å², with an electrode strained by up to 1%. The film is reconstructed at the face that the polarisation points towards, which can move a barrier by several tenths of an eV.", "HSE06's edges on r²SCAN+rVV10's line-up": 1.46}, {"member": "Ga₀.₆₇Sc₀.₃₃N", "note": "Its cell has 85 Å², with an electrode strained by up to 1%.", "HSE06's edges on r²SCAN+rVV10's line-up": 2.11}, {"member": "ZnO", "note": "Its cell has 27 Å², with an electrode strained by up to 3%. It has doubts on carriers that may spill into the film in r²SCAN+rVV10.", "HSE06's edges on r²SCAN+rVV10's line-up": -0.02}, {"member": "Zn₀.₆₇Mg₀.₃₃O", "note": "Its cell has 27 Å², with an electrode strained by up to 3%. It has doubts on carriers that may spill into the film in r²SCAN+rVV10.", "HSE06's edges on r²SCAN+rVV10's line-up": 0.46}]}, {"quantity": "the electron barrier at the top electrode, with the polarisation pointing away from it, in eV", "methods_and_checks": ["Each is a shorted, periodic stack at 0 K, relaxed in r²SCAN+rVV10 in VASP from one domain, with interfaces that the learned potential PET-MAD proposed. The other methods are single points on that structure. The electrodes are strained onto the film, by amounts and in cells that can differ between members. An alloy is one ordered arrangement. A stack with an electrode of pure Fe, Co or Ni has collinear spin, and any other has no spin, even if it's magnetic. A barrier is the distance from the Fermi level to the film's band edge, extrapolated to its outermost cations along the straight line of the electrostatic potential at its middle's atoms, whose slope is the field. In a polar (001) fluorite that line is fitted with a tail from each face, which falls to 31% a plane, so its field is the one that the middle would have without the faces' distortions. These ideal interfaces miss our marks against measured ones, which are rough, oxidised and full of defects. Our 52 barriers with HSE06's edges are a mean of 0.6 eV (28%) off, counting three that we couldn't calculate as wholly wrong, and their changes between electrodes 0.47 eV (94%), with 71% of signs right. In GaN the Fermi level always came out too near the valence band, by up to 1.2 eV. In our own tests, HSE06 in the whole stack differed from its edges alone by a mean of 0.15 eV, and by up to 0.7 (25%). An electrode twice as thick moved two stacks' barriers by up to 0.07 eV (3%), and Quantum ESPRESSO matched VASP's PBEsol barriers to a mean of 0.01 eV (under 1%). Faces of nearly the same energy can have very different barriers, and the search can miss a lower one. Between HfO₂, Hf₀.₅Zr₀.₅O₂ and ZrO₂ on one electrode, beyond the usual shift between those films, 30% of the barriers differed by over 0.25 eV (14% of their mean), and the worst by 2.5 eV, which can reverse the change on switching. So such a difference may come from the face that was found, and not from the film or electrode."], "members": [{"member": "AlN", "note": "Its cell has 25 Å², with an electrode strained by up to 1%.", "r²SCAN+rVV10": 3.24, "PBEsol": 2.7, "LDA": 2.8, "RPBE": 2.78, "TASK": 4.12}, {"member": "Al₀.₆₇Sc₀.₃₃N", "note": "Its cell has 28 Å², with an electrode strained by up to 4%.", "r²SCAN+rVV10": 1.57, "PBEsol": 1.27, "LDA": 1.24, "RPBE": 1.37, "TASK": 2.01}, {"member": "Al₀.₈₆B₀.₁₄N", "note": "Its cell has 56 Å², with an electrode strained by up to 2%.", "r²SCAN+rVV10": 3.57, "PBEsol": 3.04, "LDA": 3.14, "RPBE": 3.11, "TASK": 4.43}, {"member": "Al₀.₈₆Sc₀.₁₄N", "note": "Its cell has 61 Å², with an electrode strained by up to 3%.", "r²SCAN+rVV10": 2.24, "PBEsol": 1.89, "LDA": 1.84, "RPBE": 1.98, "TASK": 2.68}, {"member": "GaN", "note": "Its cell has 26 Å², with an electrode strained by up to 1%. The film is reconstructed at the face that the polarisation points towards, which can move a barrier by several tenths of an eV.", "r²SCAN+rVV10": 1.09, "PBEsol": 0.81, "LDA": 0.86, "RPBE": 0.87}, {"member": "Ga₀.₆₇Sc₀.₃₃N", "note": "Its cell has 85 Å², with an electrode strained by up to 1%.", "r²SCAN+rVV10": 1.78, "PBEsol": 1.49, "LDA": 1.54, "RPBE": 1.59}, {"member": "ZnO", "note": "Its cell has 27 Å², with an electrode strained by up to 3%. It has doubts on carriers that may spill into the film in r²SCAN+rVV10.", "r²SCAN+rVV10": -0.47, "PBEsol": -0.67, "LDA": -0.66, "RPBE": -0.56}, {"member": "Zn₀.₆₇Mg₀.₃₃O", "note": "Its cell has 27 Å², with an electrode strained by up to 3%. It has doubts on carriers that may spill into the film in r²SCAN+rVV10.", "r²SCAN+rVV10": 0.07, "PBEsol": -0.24, "LDA": -0.22, "RPBE": -0.08}], "agreement": {"margin": 0.05, "all methods": {"on_each_member's_sign": {"agree": 7, "disagree": 1}, "on_each_pair's_order": {"agree": 28, "disagree": 0}}, "PBEsol against r²SCAN+rVV10": {"on_each_member's_sign": {"agree": 7, "disagree": 1}, "on_each_pair's_order": {"agree": 28, "disagree": 0}, "mean_difference": -0.35, "mean_absolute_difference_as_percent_of_the_mean_size": 20.0, "mean_absolute_difference_in_changes_between_members_as_percent_of_their_mean_size": 8.0}, "LDA against r²SCAN+rVV10": {"on_each_member's_sign": {"agree": 7, "disagree": 1}, "on_each_pair's_order": {"agree": 28, "disagree": 0}, "mean_difference": -0.319, "mean_absolute_difference_as_percent_of_the_mean_size": 18.2, "mean_absolute_difference_in_changes_between_members_as_percent_of_their_mean_size": 6.8}, "RPBE against r²SCAN+rVV10": {"on_each_member's_sign": {"agree": 7, "disagree": 1}, "on_each_pair's_order": {"agree": 28, "disagree": 0}, "mean_difference": -0.254, "mean_absolute_difference_as_percent_of_the_mean_size": 14.5, "mean_absolute_difference_in_changes_between_members_as_percent_of_their_mean_size": 9.1}, "TASK against r²SCAN+rVV10": {"on_each_member's_sign": {"agree": 4, "disagree": 0}, "on_each_pair's_order": {"agree": 6, "disagree": 0}, "mean_difference": 0.655, "mean_absolute_difference_as_percent_of_the_mean_size": 24.7, "mean_absolute_difference_in_changes_between_members_as_percent_of_their_mean_size": 24.9}}}, {"quantity": "the upward polarisation in the film's middle, as a share of the bulk's at the same strain, after relaxing from the upward state", "methods_and_checks": ["Each is a shorted, periodic stack at 0 K, relaxed in r²SCAN+rVV10 in VASP from one domain, with interfaces that the learned potential PET-MAD proposed. The other methods are single points on that structure. The electrodes are strained onto the film, by amounts and in cells that can differ between members. An alloy is one ordered arrangement. A stack with an electrode of pure Fe, Co or Ni has collinear spin, and any other has no spin, even if it's magnetic. The barriers' changes on switching also miss our mark. Eight are a mean of 0.7 eV (130%) from measured ones, which is worse than guessing no change. SrRuO₃'s screening length on BaTiO₃ is 2.1 and 3.4 times two measured ones. An electrode twice as thick moved two stacks' changes by 0.05 eV (14 and 10%). Faces of nearly the same energy can have very different barriers, and the search can miss a lower one. Between HfO₂, Hf₀.₅Zr₀.₅O₂ and ZrO₂ on one electrode, beyond the usual shift between those films, 30% of the barriers differed by over 0.25 eV (14% of their mean), and the worst by 2.5 eV, which can reverse the change on switching. So such a difference may come from the face that was found, and not from the film or electrode."], "members": [{"member": "AlN", "note": "Its cell has 25 Å², with an electrode strained by up to 1%.", "r²SCAN+rVV10": 1.0}, {"member": "Al₀.₆₇Sc₀.₃₃N", "note": "Its cell has 28 Å², with an electrode strained by up to 4%.", "r²SCAN+rVV10": 1.02}, {"member": "Al₀.₈₆B₀.₁₄N", "note": "Its cell has 56 Å², with an electrode strained by up to 2%.", "r²SCAN+rVV10": 0.99}, {"member": "Al₀.₈₆Sc₀.₁₄N", "note": "Its cell has 61 Å², with an electrode strained by up to 3%.", "r²SCAN+rVV10": 1.01}, {"member": "GaN", "note": "Its cell has 26 Å², with an electrode strained by up to 1%. The film is reconstructed at the face that the polarisation points towards, which can move a barrier by several tenths of an eV.", "r²SCAN+rVV10": 1.01}, {"member": "Ga₀.₆₇Sc₀.₃₃N", "note": "Its cell has 85 Å², with an electrode strained by up to 1%.", "r²SCAN+rVV10": 1.02}, {"member": "ZnO", "note": "Its cell has 27 Å², with an electrode strained by up to 3%. It has doubts on carriers that may spill into the film in r²SCAN+rVV10.", "r²SCAN+rVV10": 1.03}, {"member": "Zn₀.₆₇Mg₀.₃₃O", "note": "Its cell has 27 Å², with an electrode strained by up to 3%. It has doubts on carriers that may spill into the film in r²SCAN+rVV10.", "r²SCAN+rVV10": 1.03}]}, {"quantity": "the top electrode's electron barrier with the polarisation pointing away from it, less that with it pointing towards it, in eV", "methods_and_checks": ["Each is a shorted, periodic stack at 0 K, relaxed in r²SCAN+rVV10 in VASP from one domain, with interfaces that the learned potential PET-MAD proposed. The other methods are single points on that structure. The electrodes are strained onto the film, by amounts and in cells that can differ between members. An alloy is one ordered arrangement. A stack with an electrode of pure Fe, Co or Ni has collinear spin, and any other has no spin, even if it's magnetic. A barrier is the distance from the Fermi level to the film's band edge, extrapolated to its outermost cations along the straight line of the electrostatic potential at its middle's atoms, whose slope is the field. In a polar (001) fluorite that line is fitted with a tail from each face, which falls to 31% a plane, so its field is the one that the middle would have without the faces' distortions. A cubic electrode on a perovskite starts from one registry in both polarities, and otherwise each polarity has its own lowest interfaces. A change in their bonding can outweigh the imperfect screening, and reverse the sign. The barriers' changes on switching also miss our mark. Eight are a mean of 0.7 eV (130%) from measured ones, which is worse than guessing no change. SrRuO₃'s screening length on BaTiO₃ is 2.1 and 3.4 times two measured ones. An electrode twice as thick moved two stacks' changes by 0.05 eV (14 and 10%). Faces of nearly the same energy can have very different barriers, and the search can miss a lower one. Between HfO₂, Hf₀.₅Zr₀.₅O₂ and ZrO₂ on one electrode, beyond the usual shift between those films, 30% of the barriers differed by over 0.25 eV (14% of their mean), and the worst by 2.5 eV, which can reverse the change on switching. So such a difference may come from the face that was found, and not from the film or electrode."]}, {"quantity": "the top electrode's effective screening length, in Å", "methods_and_checks": ["Each is a shorted, periodic stack at 0 K, relaxed in r²SCAN+rVV10 in VASP from one domain, with interfaces that the learned potential PET-MAD proposed. The other methods are single points on that structure. The electrodes are strained onto the film, by amounts and in cells that can differ between members. An alloy is one ordered arrangement. A stack with an electrode of pure Fe, Co or Ni has collinear spin, and any other has no spin, even if it's magnetic. A barrier is the distance from the Fermi level to the film's band edge, extrapolated to its outermost cations along the straight line of the electrostatic potential at its middle's atoms, whose slope is the field. In a polar (001) fluorite that line is fitted with a tail from each face, which falls to 31% a plane, so its field is the one that the middle would have without the faces' distortions. The effective screening length is ε₀ times the barrier's change on switching, over the displacement field's. A cubic electrode on a perovskite starts from one registry in both polarities, and otherwise each polarity has its own lowest interfaces. A change in their bonding can outweigh the imperfect screening, and reverse the sign. The barriers' changes on switching also miss our mark. Eight are a mean of 0.7 eV (130%) from measured ones, which is worse than guessing no change. SrRuO₃'s screening length on BaTiO₃ is 2.1 and 3.4 times two measured ones. An electrode twice as thick moved two stacks' changes by 0.05 eV (14 and 10%). Faces of nearly the same energy can have very different barriers, and the search can miss a lower one. Between HfO₂, Hf₀.₅Zr₀.₅O₂ and ZrO₂ on one electrode, beyond the usual shift between those films, 30% of the barriers differed by over 0.25 eV (14% of their mean), and the worst by 2.5 eV, which can reverse the change on switching. So such a difference may come from the face that was found, and not from the film or electrode."]}, {"quantity": "the field along the polarisation, in MV/cm", "methods_and_checks": ["Each is a shorted, periodic stack at 0 K, relaxed in r²SCAN+rVV10 in VASP from one domain, with interfaces that the learned potential PET-MAD proposed. The other methods are single points on that structure. The electrodes are strained onto the film, by amounts and in cells that can differ between members. An alloy is one ordered arrangement. A stack with an electrode of pure Fe, Co or Ni has collinear spin, and any other has no spin, even if it's magnetic. A barrier is the distance from the Fermi level to the film's band edge, extrapolated to its outermost cations along the straight line of the electrostatic potential at its middle's atoms, whose slope is the field. In a polar (001) fluorite that line is fitted with a tail from each face, which falls to 31% a plane, so its field is the one that the middle would have without the faces' distortions. A cubic electrode on a perovskite starts from one registry in both polarities, and otherwise each polarity has its own lowest interfaces. A change in their bonding can outweigh the imperfect screening, and reverse the sign. The barriers' changes on switching also miss our mark. Eight are a mean of 0.7 eV (130%) from measured ones, which is worse than guessing no change. SrRuO₃'s screening length on BaTiO₃ is 2.1 and 3.4 times two measured ones. An electrode twice as thick moved two stacks' changes by 0.05 eV (14 and 10%). Faces of nearly the same energy can have very different barriers, and the search can miss a lower one. Between HfO₂, Hf₀.₅Zr₀.₅O₂ and ZrO₂ on one electrode, beyond the usual shift between those films, 30% of the barriers differed by over 0.25 eV (14% of their mean), and the worst by 2.5 eV, which can reverse the change on switching. So such a difference may come from the face that was found, and not from the film or electrode."]}]}